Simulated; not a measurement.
{"formula": "Ca3FeN3", "space_group": "Cmcm", "property": "magnetic ordering temperature, exchange couplings and magnons", "method": {"name": "r²SCAN fit to collinear orders' energies, with a classical Monte Carlo", "program": "The DFT code and UppASD 6.0.2", "known_error": "On insulators in our tests, it came within a quarter of the measured ordering temperature for 8 of 17, and was mostly too high."}, "notes": ["The couplings are from the energies of collinear orders, with the relaxed crystal held. 16 runs were made, in cells of up to 28 atoms. The k-meshes have 45 to 90 points.", "The magnons are from linear spin-wave theory without anisotropy.", "The Curie–Weiss temperature is much rougher than an ordering temperature, and can have the wrong sign where couplings compete.", "A coupling's neighbours are the number of such pairs that an atom of its first site has, on average.", "With the same couplings, quantum spins S would have mean-field and Curie–Weiss temperatures (S + 1)/S times as large as these classical ones.", "For Cr, Mn, Fe and Ni, r²SCAN's couplings are about 1.2 to 2.2 times too strong (judging by Alaei et al., arXiv:2504.15764). Classical spins order too low, which partly hides that in the temperature.", "The remaining notes are on the crystal's structure and ground state.", "r²SCAN can choose the wrong magnetic order, or give one to a crystal that really has none."], "caution": "Some of these results are doubtful; see the notes after them.", "values": {"neel_temperature_K": 40, "mean_field_temperature_K": 79, "curie_weiss_temperature_K": 7.9, "model_keeps_the_order": true, "magnon_bandwidth_meV": 36, "fastest_magnon_speed_km_per_s": 4.4, "slowest_magnon_speed_km_per_s": 2.1, "mean_spins_with_what_they_induce_μB": {"Fe": 3.0}, "chief_couplings": [{"pair": "Fe–Fe", "distance_Å": 4.6, "neighbours": 2, "spins": "opposed", "J_meV": -3.0}, {"pair": "Fe–Fe", "distance_Å": 4.99, "neighbours": 2, "spins": "parallel", "J_meV": -4.34}, {"pair": "Fe–Fe", "distance_Å": 5.08, "neighbours": 4, "spins": "parallel", "J_meV": 5.72}, {"pair": "Fe–Fe", "distance_Å": 6.57, "neighbours": 4, "spins": "opposed", "J_meV": 2.24}, {"pair": "Fe–Fe", "distance_Å": 6.59, "neighbours": 2, "spins": "opposed", "J_meV": -5.89}, {"pair": "Fe–Fe", "distance_Å": 8.25, "neighbours": 8, "spins": "opposed", "J_meV": -0.05}, {"pair": "Fe–Fe", "distance_Å": 8.56, "neighbours": 2, "spins": "parallel", "J_meV": -1.46}]}, "structure": {"cell": {"a": 8.561, "b": 9.966, "c": 4.991}, "sites": [["Ca", "4c", 0, 0.1079, 0.25], ["Ca", "8g", 0.2206, 0.3795, 0.25], ["Fe", "4c", 0, 0.6938, 0.25], ["N", "4c", 0, 0.8744, 0.25], ["N", "8g", 0.1984, 0.6317, 0.25]], "relaxed_in": "r²SCAN", "starting_structure": "a calculated one from the Open Quantum Materials Database"}, "ground_state": {"method": "r²SCAN", "program": "dft", "energy_above_hull_meV_per_atom": 0, "magnetic_order": "antiferromagnetic"}, "notes_on_the_results": {"notes": ["Some of its fitted couplings may be false, so none of these values can be relied on.", "They are fitted to E = −Σ J e·e over pairs of unit vectors, so a positive J favours parallel spins. There are 7 couplings, out to 8.6 Å, which take in those of longer bonds. The fit has no separate term for one bond within that reach, at 8.42 Å, so its coupling is either missing or taken in by others. The fit misses the energies by 0.10 meV per spin, where those energies span 41 meV per spin.", "All of one atom's couplings add up to: Fe +20.5 meV. In such a sum each counts as positive where it favours this order. In the model, parallel spins lie 9.2 meV per spin above this order, with the structure held.", "In the model this order is stable against every small turn, so no spiral, canting or other order lies lower.", "Couplings that oppose this order cancel 50% of those that favour it. The Monte Carlo's figure is sensitive to errors in that share.", "The fit has strong couplings of opposite signs at about 6.6 Å. They may stand in for a longer bond that it lacks, in which case its ordering temperature and magnons may be far off.", "The remaining notes are on the crystal's structure and ground state.", "Without a U, the gap in r²SCAN of a compound with moments on an open d shell can be several times too narrow."]}, "run_times": {"this_property": ["r²SCAN single point, 14 runs (28 atoms, spin-polarised): from 13 s (48 k-points) to 27 s (45 k-points) on 16 vCPUs, summing to 3.9 min.", "r²SCAN single point, 2 runs (14 atoms, 90 k-points, spin-polarised): 19 to 28 s each on 4 vCPUs (AMD EPYC).", "UppASD, classical Heisenberg Monte Carlo temperature scan with the model's ground state and spin waves (4 spins and 48 couplings per cell, supercells of some thousands of spins): 15 s on 16 vCPUs (Intel Xeon).", "Together these used 70 vCPU-minutes."]}}